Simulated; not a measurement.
{"formula": "CaAu2O4", "space_group": "I4_1/a", "property": "point defect", "of": {"defect": "C on O's site"}, "method": {"name": "HSE06 supercell at one k-point, with the atoms held where r²SCAN left them after a search in PBEsol, and corrected for its size", "program": "VASP 6.6.1, with our DFT code for the band gap and the permittivities, and pydefect 0.10.1 for the correction", "known_error": "Only two deep acceptors' levels were checked, which were 0.06 and 0.13 eV deeper than measured."}, "notes": ["Charges from +2 to −2 were calculated, in a supercell of 70 atoms whose images lie 10.1 Å apart. There, at one mean-value k-point, away from Γ, VASP relaxed 16 defect structures with PBEsol, and then, with r²SCAN, the best at each charge that the defect held. A relaxation stops, often at its first step in the second functional, once it is predicted to gain under 4 meV more in the first or 8 meV in the second, and that gain is counted. One that runs out of steps may have up to 50 meV left. The size correction (after Kumagai and Oba) uses a static permittivity of 9.5 to 11.8 by axis.", "Only the nearest neighbours are listed, so longer bonds may be left out.", "The remaining notes are on the crystal's structure and ground state.", "The measured crystal that matches it was made under high pressure, and may be only metastable at normal pressure.", "In our tests on compounds of Rh, Ir, Pd, Pt or Au with oxygen or a halogen, the gap in r²SCAN was typically 30 to 50% narrower than HSE06's, which may itself be too wide.", "With spin–orbit coupling a gap in r²SCAN is usually too narrow, so it needn't be nearer the real one than the gap without."], "caution": "Some of these results are doubtful; see the notes after them.", "structure": {"origin_choice": 2, "cell": {"a": 6.012, "c": 10.07}, "sites": [["Ca", "4a", 0, 0.25, 0.125], ["Au", "8d", 0, 0, 0.5], ["O", "16f", 0.1564, 0.0445, 0.3256]], "relaxed_in": "r²SCAN", "starting_structure": "a measured one from the Crystallography Open Database"}, "values": {"host_band_gap_eV": 3.35, "stable_charges": [1, 0, -1, -2], "further_charges_may_be_stable": true, "transition_levels": [{"charges": "+1/0", "above_valence_band_eV": 1.06, "below_conduction_band_eV": 2.29}, {"charges": "0/-1", "above_valence_band_eV": 2.54, "below_conduction_band_eV": 0.81}, {"charges": "-1/-2", "above_valence_band_eV": 3.08, "below_conduction_band_eV": 0.27}]}, "ground_state": {"method": "r²SCAN", "program": "our DFT code", "energy_above_hull_meV_per_atom": 0, "magnetic_order": "none"}, "notes_on_the_results": {"notes": ["VASP then ran HSE06 on five of the defect's structures and on the perfect cell, with the atoms held. Those are the states that were stable in r²SCAN or might become so, and the hybrid hasn't tested any other charge. The valence-band top is the perfect cell's highest level, moved by r²SCAN's step from its k-point to the true top, and the gap of 3.4 eV is HSE06's by our DFT code. These values leave out spin–orbit coupling, which narrows the ground state's gap by 0.15 eV.", "A charge of +2 isn't counted, since its last carriers may belong to the host, and stay near the defect only in so small a cell. But it may be a real state of the defect.", "As the Fermi level rises through the gap, the defect's charge seems to go from +2 to +1, then 0, then −1, then −2. (+2/+1) isn't settled, and came out 0.56 eV above the valence-band top and 2.79 eV below the conduction-band bottom. (+1/0) lies 1.06 eV above the valence-band top and 2.29 eV below the conduction-band bottom. (0/−1) lies 2.54 eV above the valence-band top and 0.81 eV below the conduction-band bottom. (−1/−2) lies 3.08 eV above the valence-band top and 0.27 eV below the conduction-band bottom.", "Counting from the valence-band top, the study from r²SCAN's energies, in the same gap, has (+1/0) at 0.19 eV; (0/−1) at 2.62 eV; (−1/−2) at 3.12 eV.", "At a charge of −2, it has 1 O at 1.22 Å and 2 Au at 1.94 to 2.00 Å, where O had 2 Au at 2.01 Å and 2 Ca at 2.46 to 2.55 Å (of which 2 Ca are now 2.92 to 3.00 Å away), and lies 0.4 Å off the site, and one O atom has moved 2.8 Å towards the defect's site. At a charge of −1, with one unpaired electron and 79% of the atoms' spin on two Au and two O, it has 1 O at 1.22 Å and 2 Au at 1.95 to 1.99 Å, where O had 2 Au at 2.01 Å and 2 Ca at 2.46 to 2.55 Å (of which 2 Ca are now 2.92 to 3.03 Å away), and lies 0.3 Å off the site, and one O atom has moved 2.8 Å towards the defect's site. At a charge of 0, it has 1 O at 1.21 Å and 2 Au at 1.96 to 1.99 Å, where O had 2 Au at 2.01 Å and 2 Ca at 2.46 to 2.55 Å (of which 2 Ca are now 2.89 to 3.08 Å away), and lies 0.3 Å off the site, and one O atom has moved 2.8 Å towards the defect's site. At a charge of +1, with one unpaired electron and 54% of the atoms' spin on one O and one Au, it has 1 O at 1.21 Å and 2 Au at 1.97 Å, where O had 2 Au at 2.01 Å and 2 Ca at 2.46 to 2.55 Å (of which 2 Ca are now 2.92 to 3.18 Å away), and lies 0.4 Å off the site, and one O atom has moved 2.6 Å towards the defect's site. At a charge of +2, it has 1 O at 1.20 Å and 2 Au at 1.96 Å, where O had 2 Au at 2.01 Å and 2 Ca at 2.46 to 2.55 Å (of which 2 Ca are now 2.96 to 3.24 Å away), and lies 0.5 Å off the site, and one O atom has moved 2.3 Å towards the defect's site.", "At a charge of +1, HSE06 leaves a force of 0.8 eV/Å, net of any in the perfect cell, on an atom, so that state might gain up to some tenths of an eV by relaxing.", "That near the conduction-band bottom, and at so high a charge, (−1/−2) may not lie in the gap at all, given the error of the correction for the cell's size. Not every starting structure settled in the search for a distortion that traps a hole at a charge of −2, so a lower state at a charge of −1 may have been missed.", "HSE06 often makes so wide a gap too narrow, by a few tenths of an eV or, in the widest, by over 2 eV, so levels may lie further from one edge or both than is given, and one just inside the true gap may be missed."]}, "run_times": {"this_property": ["Our DFT code, r²SCAN single point (14 atoms, 4×4×4 k-mesh): 8 s on 4 vCPUs (AMD EPYC).", "Our DFT code, HSE06 single point with band energies (14 atoms, 4×4×4 k-mesh, bands at 1 k-point): 33 s on 16 vCPUs (AMD EPYC).", "Our DFT code, r²SCAN single point with band energies (14 atoms, 5×5×5 k-mesh, bands at 4 k-points): 9 s on 4 vCPUs (AMD EPYC).", "Our DFT code, r²SCAN DFPT Γ-point phonons, permittivity and Born charges with their ground state (14 atoms, 75 k-points, further k-points of its own for the field's response): 26 s on 16 vCPUs (AMD EPYC).", "pydefect, finite-size charge corrections, 23 runs: 2 to 3 s each on 4 vCPUs, summing to 48 s.", "Its runs, timed or not, include those on the perfect crystal, and the semilocal search for the defect's structures."]}}